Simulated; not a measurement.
{"formula": "GaAl3Sb4", "space_group": "P-43m", "property": "point defect", "of": {"defect": "Sb vacancy"}, "method": {"name": "HSE06 supercell at one k-point, with the atoms held where r²SCAN+rVV10 left them after a search in PBEsol, and corrected for its size", "program": "VASP 6.6.1, with our DFT code for the band gap and the permittivities, and pydefect 0.10.1 for the correction", "known_error": "Seven anion vacancies' levels were 0.5 eV from measured ones on average."}, "notes": ["Charges from +3 to −3 were calculated, in a supercell of 48 atoms whose images lie 10.6 Å apart. There, at one mean-value k-point, away from Γ, VASP relaxed 19 defect structures with PBEsol, and then, with r²SCAN+rVV10, the best at each charge that the defect held. A relaxation stops, often at its first step in the second functional, once it is predicted to gain under 4 meV more in the first or 8 meV in the second, and that gain is counted. One that runs out of steps may have up to 50 meV left. The size correction (after Kumagai and Oba) uses a static permittivity of 12.5.", "The remaining notes are on the crystal's structure and ground state.", "Without spin–orbit coupling, a narrow gap in r²SCAN+rVV10 of a compound of Sb, Te, Hg or Tl can be too wide as well as too narrow.", "With spin–orbit coupling a gap in r²SCAN+rVV10 is usually too narrow, so it needn't be nearer the real one than the gap without."], "caution": "Some of these results are doubtful; see the notes after them.", "values": {"host_band_gap_eV": 1.12, "stable_charges": [3, 1, -1], "transition_levels": [{"charges": "+3/+1", "above_valence_band_eV": 0.08, "below_conduction_band_eV": 1.05}, {"charges": "+1/-1", "above_valence_band_eV": 0.66, "below_conduction_band_eV": 0.47}]}, "structure": {"cell": {"a": 6.146}, "sites": [["Ga", "1a", 0, 0, 0], ["Al", "3c", 0, 0.5, 0.5], ["Sb", "4e", 0.2494, 0.2494, 0.2494]], "relaxed_in": "r²SCAN+rVV10", "starting_structure": "an ordered model of a disordered alloy, made by putting other elements into a structure from the Materials Project or the Crystallography Open Database and relaxing it with the learned potential PET-OMat"}, "ground_state": {"method": "r²SCAN+rVV10", "program": "our DFT code", "energy_above_hull_meV_per_atom": 2, "magnetic_order": "none"}, "notes_on_the_results": {"notes": ["VASP then ran HSE06 on seven of the defect's structures and on the perfect cell, with the atoms held. Those are the states that were stable in r²SCAN or might become so, and the hybrid hasn't tested any other charge. The valence-band top is the perfect cell's highest level, moved by r²SCAN's step from its k-point to the true top, and the gap of 1.1 eV is HSE06's by our DFT code. These values leave out spin–orbit coupling, which narrows the ground state's gap by 0.21 eV.", "As the Fermi level rises through the gap, the defect's charge goes from +3 to +1, then −1. (+3/+1) lies 0.08 eV above the valence-band top and 1.05 eV below the conduction-band bottom. It takes more than one electron at once (negative U), and there the charge +2 lies 0.18 eV higher. (+1/−1) lies 0.66 eV above the valence-band top and 0.47 eV below the conduction-band bottom. It takes more than one electron at once (negative U), and there the charge 0 lies 0.16 eV higher.", "Counting from the valence-band top, the study from r²SCAN+rVV10's energies, in the same gap, has (+1/−1) at 0.48 eV.", "At a charge of +3, its nearest Ga (at first 2.65 Å away) moves about 0.55 Å outwards, and its 3 nearest Al (at first 2.66 Å away) move about 0.55 Å outwards. At a charge of +1, its nearest Ga (at first 2.65 Å away) moves about 0.5 Å outwards, and its 3 nearest Al (at first 2.66 Å away) move by up to 0.5 Å outwards and 0.6 Å inwards. At a charge of −1, its nearest Ga (at first 2.65 Å away) moves about 0.55 Å inwards, and its 3 nearest Al (at first 2.66 Å away) move about 0.5 Å inwards.", "That near the valence-band top, and at so high a charge, (+3/+1) may not lie in the gap at all, given the error of the correction for the cell's size."]}, "run_times": {"this_property": ["Our DFT code, r²SCAN single point, 2 runs (8 atoms): 5 s (54 k-points) and 8 s (256 k-points) on 4 vCPUs (AMD EPYC).", "Our DFT code, r²SCAN single point with band energies, 3 runs (8 atoms, 5×5×5 k-mesh): from 6 s (bands at 4 k-points) to 11 s (bands at 36 k-points) on 4 vCPUs (AMD EPYC), summing to 23 s.", "Our DFT code, HSE06 single point (8 atoms, 54 k-points): 17 s on 16 vCPUs (AMD EPYC).", "Our DFT code, r²SCAN DFPT Γ-point phonons, permittivity and Born charges with their ground state (8 atoms, 5×5×5 k-mesh, 7×7×7 k-mesh for the density and further k-points of its own for the field's response): 27 s on 16 vCPUs (AMD EPYC).", "pydefect, finite-size charge corrections, 28 runs: 2 to 3 s each on 4 vCPUs (AMD EPYC), summing to 57 s.", "Its runs, timed or not, include those on the perfect crystal, and the semilocal search for the defect's structures."]}}